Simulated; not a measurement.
{"formula": "LaSc2P3", "space_group": "P-3m1", "property": "optical response and colour of a metal", "method": {"name": "r²SCAN", "program": "dft", "known_error": "In our tests on 21 metals, its reflectance near 633 nm missed the measured one by 4 percentage points in the median, but by 19 to 28 in copper, TiN and AuAl₂, and in an earlier test by 38 in VN."}, "notes": ["The spectrum is that of independent particles, without local fields or spin–orbit coupling. The free electrons' damping isn't calculated, but taken as 0.1 eV. The transitions between bands are smeared by 0.1 eV, and their lifetimes, which would smooth peaks and dips, are left out.", "A reflectance is a flat surface's at normal incidence, and the colour is that of its mirror reflection in daylight. They and ε are means over polarisations. The film is free-standing and has that mean ε, and the sunlight is AM1.5G. The sphere is far smaller than the wavelength, and a value for a range is a mean over photon energy.", "r²SCAN misplaces the f levels of La, so the transitions from or to them are unreliable.", "The lowest plasmon is taken as the first energy at which ε₁ rises through zero with an ε₂ under 2, or under 5 if that zero is sharp. The strongest peak of energy loss can lie far higher. Over 8 eV ε₁ often grazes zero, so the plasmon can be many eV wide, and another zero could have counted. Its energy hasn't been tested against measurement."], "values": {"unscreened_plasma_energy_of_free_electrons_eV": 2.01, "polarisation_of_plasmon_and_onset": "none, as they are those of the mean ε", "lowest_plasmon_eV": 16.0, "interband_onset_eV": null, "reflectance_percent": {"450 nm": 38, "550 nm": 39, "633 nm": 38, "650 nm": 38}, "permittivity_at_633_nm": {"ε1": 9.1, "ε2": 11}, "interband_ε2": {"0.5 eV": 1.1, "0.75 eV": 4.4, "1 eV": 11, "1.25 eV": 14, "1.5 eV": 13, "2 eV": 11, "3 eV": 11, "5 eV": 8.3}, "colour_CIELAB": {"L*": 68, "a*": 0, "b*": 1, "C*": 1}, "sunlight_absorbed_by_an_opaque_piece_percent": 60, "daylight_through_a_10_nm_film_percent": 36, "width_of_hyperbolic_range_eV": 0.0, "absorption_of_a_small_sphere_in_water_um2_per_um3": {"400 to 700 nm": 12, "700 to 1350 nm": 4.6}, "mean_interband_ε2_from_800_to_2500_nm": 9.2}, "structure": {"cell": {"a": 3.944, "c": 9.639}, "sites": [["La", "1a", 0, 0, 0], ["Sc", "2d", "1/3", "2/3", 0.3465], ["P", "1b", 0, 0, 0.5], ["P", "2d", "1/3", "2/3", 0.8063]], "relaxed_in": "r²SCAN", "starting_structure": "a calculated one from the Open Quantum Materials Database"}, "ground_state": {"method": "r²SCAN", "program": "dft", "energy_above_hull_meV_per_atom": 69, "magnetic_order": "none"}, "notes_on_the_results": {"notes": ["The mean ε₁ first rises through zero at 0.47 eV, but with an ε₂ of 5.0 that is too damped to count as a plasmon. The lowest zero that is sharp, or has little loss, is the plasmon at 16.00 eV.", "Up to 8 eV, the mean ε₂ of the transitions between bands has a local peak of 14 at 1.3 eV. It is already over 1 at 0.3 eV, the lowest energy that is looked at, so no onset is given. A clear window, in which it stays under 1 just above the plasmon, is looked for only where the plasmon lies under 5 eV.", "The absorption of a small sphere of it in water has no strong, clear peak between 0.5 and 5 eV, but rises to 52 μm² per μm³ by 5 eV. The sphere's plasmon needs ε₁ near −3.5 and a small ε₂.", "From 5.28 eV to 6.53 eV, ε₁ is negative for one polarisation and positive for another. But to count as hyperbolic it has to be larger in size than ε₂ in both, and no such range is 0.05 eV wide. Within that stretch it comes nearest at 5.65 eV, where ε is −0.93 + 7.4i across c and 1.0 + 8.0i along c."]}, "run_times": {"this_property": ["r²SCAN single point with independent-particle optics (6 atoms, 605 k-points, 85 bands, k·p interpolation between the k-points): 70 s on 4 vCPUs (Intel Xeon)."]}}